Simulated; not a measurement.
{"formula": "SrIr2Sn2", "space_group": "P4/nmm", "property": "orbital make-up of the electronic states", "method": {"name": "r²SCAN, with Löwdin's projections of the states", "program": "our DFT code", "known_error": "In our tests on 61 crystals, our DFT code and VASP agreed within 0.05 eV on a centre and 1 point on a share nine times in ten, but another choice of orbitals often changes a share by 10 to 60% of itself, and typically moves a centre by 0.1 eV, or by 0.3 for an early metal's d and 0.7 for a metal's p."}, "notes": ["Our DFT code projects the states on free atoms' orbitals, made orthogonal by Löwdin's method, and our own script averages over energy, so counts and shares are approximate.", "A shell's centre is the mean energy of the middle 80% of its filled states, over all its element's atoms, and its marks are the means around their 10% and 90% points. Its count includes its share of the bonds, so a formally empty shell has one too.", "Energies are from the Fermi level, and states are counted down to −12 eV, or −17 for Sn 5s and Sn 5p. A shell may have gaps between its marks, so its centre is a mean and needn't be a level. Weight in a distant band can pull a mark far out, and the centre too.", "Densities of states are of both spins, and are converged to about 5%, except beside narrow peaks and in dips. Those at the Fermi level are averaged over about 0.1 eV, so beside a steep edge they take in its tail.", "The rest of the states lies in shells that aren't named, such as most elements' outer s, or in no orbital, as between the atoms. Most metals' empty p shells aren't projected on, so their neighbours' counts and shares take in part of that weight.", "The empty d shell of Sr is projected on for the shares, and not for the counts.", "The d shell of Sr is wide enough to take in part of the neighbours' states, so its weight at the Fermi level can be too high.", "These states are calculated without spin–orbit coupling, which would split Ir 5d and Sn 5p."], "caution": "The crystal's structure or ground state is in some doubt; see the notes after the results.", "values": {"filled_shells": {"Ir 5d": {"electrons_per_atom": 8.3, "centre_eV": -2.54, "lower_mark_eV": -4.4, "upper_mark_eV": -1.2}, "Sn 5s": {"electrons_per_atom": 1.4, "centre_eV": -8.02, "lower_mark_eV": -9.9, "upper_mark_eV": -3.0}, "Sn 5p": {"electrons_per_atom": 2.8, "centre_eV": -3.53, "lower_mark_eV": -6.2, "upper_mark_eV": -0.8}}, "states_at_the_fermi_level_per_eV_per_atom": 0.47, "mean_states_per_eV_per_atom_in_ranges_from_the_fermi_level": {"−1.5 to 0 eV": 0.53, "−0.3 to 0 eV": 0.45, "0 to 0.3 eV": 0.53, "0 to 1.5 eV": 0.49}, "shares_at_the_fermi_level_percent": {"Ir 5d": 39, "Sn 5p": 32, "Sr 4d": 16, "Sn 5s": 5, "the rest": 9}, "states_at_the_fermi_level_per_eV_per_atom_of_its_element": {"Sr 4d": 0.37, "Ir 5d": 0.45, "Sn 5s": 0.053, "Sn 5p": 0.37}}, "structure": {"origin_choice": 2, "cell": {"a": 4.506, "c": 10.946}, "sites": [["Sr", "2c", 0.25, 0.25, 0.2436], ["Ir", "2a", 0.75, 0.25, 0], ["Ir", "2c", 0.25, 0.25, 0.6304], ["Sn", "2b", 0.75, 0.25, 0.5], ["Sn", "2c", 0.25, 0.25, 0.8725]], "relaxed_in": "r²SCAN", "starting_structure": "a calculated one from the Open Quantum Materials Database"}, "ground_state": {"method": "r²SCAN", "program": "our DFT code", "energy_above_hull_meV_per_atom": 0, "magnetic_order": "none"}, "notes_on_the_results": {"notes": ["Within 1.5 eV of the Fermi level the density of states, per eV and atom and averaged over about 0.1 eV, is highest (1.15) at the lower end of that range. Within 1.5 eV of the Fermi level it is lowest (0.41) at −0.40 eV.", "The remaining notes are on the crystal's structure and ground state.", "Learned potentials relaxed some other structures of this formula and put them higher, and DFT didn't calculate them, so one may still be lower."]}, "run_times": {"this_property": ["Our DFT code, r²SCAN single point with density of states, 2 runs (10 atoms, 256 k-points, 1,350-point k-mesh for the density of states): 20 to 23 s each on 16 vCPUs (AMD EPYC).", "Of these, the runs added for the analysis of the shells (methods run: r²SCAN) used 5.3 vCPU-minutes.", "Of these, the runs added for the analysis of the Fermi level (methods run: r²SCAN) used 6.1 vCPU-minutes.", "A calculation may also rest on runs that weren't added for it."]}}